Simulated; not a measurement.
{"step": "AlCpCl* → AlCl* + (Cp)*", "abbreviations": {"Cp": "cyclopentadienyl, C5H5"}, "face": "Al₃Ti(110)", "about": "Part of a network of reactions for the thermal atomic layer deposition of Al3Ti on itself. The slab was cut from the crystal at rev-vdW-DF2's lattice (a = 3.833, c = 8.610 Å), and is 8.1 Å thick, with its lowest 57% of atoms held and Al outermost. In rev-vdW-DF2 it had the lowest surface energy of 23 endings of 9 low-index faces that aren't polar, each in its smallest cell, at chemical potentials midway between those of the film's equilibria with its two neighbouring solids. In rev-vdW-DF2's tests of this slab with Cl, CO and an adatom, a finer k-mesh than the energies' moved an energy of adsorption by up to 0.03 eV (1.9%), a wider cell (where the site was the same) by 0.007 eV (0.5%), and more held layers by 0.07 eV (4.5%), where the percentages are of those energies' mean size.", "method": "Plane-wave PAW DFT in our DFT code. rev-vdW-DF2 made the structures and vibrations, from starts that learned potentials proposed, and r²SCAN+rVV10, optB88-vdW and RPBE are single points on those structures. optB88-vdW is close kin to rev-vdW-DF2, so their agreement shows little, and RPBE has no dispersion, so it binds large fragments too weakly. A star marks what is adsorbed. Each fragment is alone in its cell on a clean face, where a film that grows is crowded and rough. Energies are electronic, with no zero-point energy unless they say so. The slab is Al66Ti18, with its lowest 48 atoms held, in a cell of 1.40 nm² by 25 Å, with a dipole correction. Its k-mesh is 2×2 shifted for structures and 3×3 shifted for energies, which are extrapolated from a Gaussian smearing of 0.2 eV. Each energy had a search for lower electronic states. rev-vdW-DF2's also tested for a magnet, and the other methods have spin only where it found one. Wavenumbers are with the slab held still, so by the reduced mass the stretch of a bond to one of its atoms is too low, by up to about half where that atom is much the lighter. Reactants and products are each at their lowest found, and apart, from runs that aren't among those timed here. Atoms count as bonded within 1.22 times the sum of their covalent radii plus 0.1 Å, and hollows of different stacking aren't told apart.", "search": "The learned potential PET-MAD began 32 scans, and refined the lowest, which it also tried at 24 other places. Another learned potential climbed from 32 copies of the lowest tops. DFT tried 3 of the lowest paths, and a lower one may exist. Moves between sites and conformers are taken to be faster than the step. One calculator jumped between all these structures, which is the likely cause of any warning on its trajectory's energy.", "known_errors": ["Against 15 barriers of small molecules on Ru, Rh, Ir and NiAl, derived from measurements (three are those of functionals that match molecular beams, one of them RPBE), the mean absolute error was 0.41 eV (46% of the mean size) in rev-vdW-DF2, 0.50 (55%) in r²SCAN+rVV10, 0.35 (39%) in optB88-vdW and 0.16 (18%) in RPBE. On average rev-vdW-DF2 put the 7 from the gas 0.56 eV (77%) too low, the 5 splittings on the surface 0.29 eV (31%) too low and the 3 recombinations 0.28 eV (22%) too high. In rev-vdW-DF2, 29 differences between them of over 0.2 eV (0.87 on average) were 58% off, and 86% had the right sign. So rev-vdW-DF2 missed our pass mark (0.2 eV and 25%, with differences under 50% off and 85% right in sign). RPBE met it. Trends between faces are barely tested. No measured case had a halogen, a precursor or a large ligand, or was on Mo or a silicide.", "In all 26 whole reactions that were checked against tabulated enthalpies (of metal halides, carbonyls and RuO₄), all four methods put the way from the gaseous precursor to the film too far uphill, by a mean 1.6 to 1.9 eV a molecule (47% to 57% of the mean size). Their spread doesn't show this error, and how it's shared among the steps is unknown.", "A random 162 steps were searched again on PET-MAD alone, about three times as hard and from another seed. In rev-vdW-DF2 its top was over 0.1 eV lower (about 14% of a typical barrier) in 24, and that much higher in 11. Only 10 of the lower ones were converged saddles that lead to the products, and those were at most 0.5 eV lower.", "As a test of the program alone, VASP made r²SCAN+rVV10 single points on the same structures for 1099 steps of smaller fragments without spin. Its barriers differed from our DFT code's by a mean 0.004 eV (0.6% of their mean size), and by at most 0.03."], "outcome": "The top is a saddle that was converged on DFT's forces, with a negative curvature along its mode. DFT relaxations from its two sides gave the structures before and after it. Those could stop at 0.05 eV/Å, so either may be a shelf and no true minimum.", "top_above_the_reactants_eV": {"rev-vdW-DF2": 0.61, "r²SCAN+rVV10": 0.62, "optB88-vdW": 0.59, "RPBE": 0.6, "range": "0.03 eV, 5% of their mean size (0.03 eV without RPBE)"}, "reaction_energy_eV": {"rev-vdW-DF2": 0.42, "r²SCAN+rVV10": 0.45, "optB88-vdW": 0.39, "RPBE": 0.27, "range": "0.18 eV, 47% of their mean size (0.06 eV without RPBE)", "signs": "agree"}, "rates": {"about": "By transition-state theory, at kT/h over the highest in free energy of the top and the two sides, with no tunnelling, diffusion or count of equivalent paths. Where two fragments meet, a constant is per site, and is to be multiplied by both coverages. The adsorbate's atoms vibrate harmonically on a rigid slab, with imaginary modes and those under 50 cm⁻¹ raised to that, which understates the entropy of what is loosely bound.", "°C": [200, 300, 400], "forward": {"rev-vdW-DF2_zero_point_change_to_the_top_eV": -0.03, "rev-vdW-DF2_prefactor_over_the_top_at_300_°C_per_s": "7.3e+12", "log10_rate_constant_per_s": {"rev-vdW-DF2": [6.7, 7.8, 8.6], "r²SCAN+rVV10": [6.5, 7.6, 8.4], "optB88-vdW": [6.9, 8.0, 8.7], "RPBE": [6.8, 7.9, 8.6], "range": [0.4, 0.4, 0.3], "range_without_RPBE": [0.4, 0.4, 0.3]}}, "backward": {"rev-vdW-DF2_zero_point_change_to_the_top_eV": -0.01, "rev-vdW-DF2_prefactor_over_the_top_at_300_°C_per_s": "1.1e+12", "log10_rate_constant_per_s": {"rev-vdW-DF2": [10.1, 10.5, 10.7], "r²SCAN+rVV10": [10.3, 10.6, 10.8], "optB88-vdW": [10.1, 10.4, 10.7], "RPBE": [8.7, 9.3, 9.7], "range": [1.6, 1.3, 1.1], "range_without_RPBE": [0.2, 0.2, 0.1]}}}, "in_rev-vdW-DF2": {"apart": {"AlCpCl*": "Al to 4 Al and 1 Ti; Cl to 1 Al", "AlCl*": "Al to 4 Al and 1 Ti", "(Cp)*": "C to 1 Al (×2)"}, "along_the_path": {"before": {"eV_against_the_top_on_the_structures_mesh": -0.6, "parting_Al1–C2_Å": 2.5, "bonded": "Al to 4 Al and 1 Ti; Cl to 1 Al"}, "top": {"eV_against_the_top_on_the_structures_mesh": 0.0, "parting_Al1–C2_Å": 2.69, "bonded": "Al to 4 Al and 1 Ti; C to 1 Al"}, "after": {"eV_against_the_top_on_the_structures_mesh": -0.22, "parting_Al1–C2_Å": 3.59, "bonded": "Al to 4 Al and 1 Ti; C to 1 Al (×2)"}}, "at_the_top": {"bonds_to_the_slab_Å": {"Al1–Ti(s)": [2.56], "Al1–Al(s)": [2.88, 2.89, 2.94, 2.95], "C6–Al(s)": [2.26]}, "own_bonds_Å": {"C2–C4": 1.41, "C4–C6": 1.44, "C6–C8": 1.43, "C2–C10": 1.44, "C8–C10": 1.4, "Al1–Cl12": 2.16}, "bader_charge_e": -0.85, "bader_charges_e": {"Al1": 0.69, "C2": -0.23, "C4": -0.2, "C6": -0.38, "C8": -0.05, "C10": -0.12, "Cl12": -0.82}, "work_function_eV": {"clean": 4.3, "with_it": 4.33}, "d_band_centre_of_the_bonded_atoms_when_clean_eV": 1.23, "largest_move_of_a_slab_atom_Å": 0.12, "wavenumbers_cm-1": "20i 37 53 60 94 110 129 154 163 204 218 475 572 582 692 715 762 806 819 847 866 975 993 1042 1050 1097 1232 1320 1343 1395 1416 3064 3096 3116 3125 3133", "structure_Å": "Al1 0.00 0.00 1.29; C2 -1.38 -1.79 2.75; H3 -0.34 -1.93 3.04; C4 -2.24 -2.84 2.35; H5 -1.98 -3.89 2.26; C6 -3.59 -2.31 2.32; H7 -4.48 -2.94 2.43; C8 -3.51 -0.93 2.70; H9 -4.36 -0.26 2.78; C10 -2.17 -0.61 2.95; H11 -1.82 0.34 3.34; Cl12 1.08 0.52 3.09; Ti(s) 0.05 -0.01 -1.27; Al(s) -1.32 -2.23 0.02; Al(s) 1.45 2.20 -0.05; Al(s) 1.45 -2.19 -0.04; Al(s) -1.35 2.19 -0.02; Al(s) -4.04 -2.12 0.11"}}, "run_times": ["a search for a fragment's poses with the learned potential PET-MAD (96 atoms): 726 s on 16 vCPUs (AMD EPYC).", "a search for a step's saddles with the learned potential PET-MAD (96 atoms): 875 s on 16 vCPUs (AMD EPYC).", "rev-vdW-DF2 search for a saddle and its ends in our DFT code, with the learned potential PET-MAD choosing the steps, 2 runs (96 atoms): 579 to 587 s each on 16 vCPUs (AMD EPYC, Intel Xeon).", "rev-vdW-DF2 relaxation of a slab in our DFT code (84 atoms): 22 s on 16 vCPUs (AMD EPYC).", "rev-vdW-DF2 single point on a slab in our DFT code, with a search for lower electronic states, 3 runs (84 to 96 atoms): 16 to 228 s each on 16 vCPUs (AMD EPYC).", "r²SCAN+rVV10 single point on a slab in our DFT code, with a search for lower electronic states, 2 runs (84 to 96 atoms): 87 to 173 s each on 16 vCPUs (AMD EPYC, Intel Xeon).", "optB88-vdW single point on a slab in our DFT code, with a search for lower electronic states, 2 runs (84 to 96 atoms): 23 to 36 s each on 16 vCPUs (AMD EPYC).", "RPBE single point on a slab in our DFT code, with a search for lower electronic states, 2 runs (84 to 96 atoms): 21 to 37 s each on 16 vCPUs (AMD EPYC).", "searches for saddles and their ends with a learned potential, and not DFT (96 atoms): 12 s on one shared H100.", "rev-vdW-DF2 force constants of an adsorbate by finite differences in our DFT code, 2 runs (96 atoms): 399 to 976 s each on 16 vCPUs (AMD EPYC, Intel Xeon)."]}